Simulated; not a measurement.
{"formula": "Ag2Ga2TeSe3", "space_group": "C2", "property": "point defect", "of": {"defect": "N on Te's site"}, "method": {"name": "HSE06 supercell at one k-point, with the atoms held where r²SCAN+rVV10 left them after a search in PBEsol, and corrected for its size", "program": "VASP 6.6.1, with our DFT code for the band gap and the permittivities, and pydefect 0.10.1 for the correction", "known_error": "Only two deep acceptors' levels were checked, which were 0.06 and 0.13 eV deeper than measured."}, "notes": ["Charges from +1 to −1 were calculated, in a supercell of 48 atoms whose images lie 11.1 Å apart. There, at one mean-value k-point, away from Γ, VASP relaxed six defect structures with PBEsol, and then, with r²SCAN+rVV10, the best at each charge that the defect held. A relaxation stops, often at its first step in the second functional, once it is predicted to gain under 4 meV more in the first or 8 meV in the second, and that gain is counted. One that runs out of steps may have up to 50 meV left. The size correction (after Kumagai and Oba) uses a static permittivity of 10.8 to 11.1 by axis.", "Only the nearest neighbours are listed, so longer bonds may be left out.", "A shallow level's depth isn't the hybrid's own, since the model takes its mass and permittivity from the study in r²SCAN.", "The remaining notes are on the crystal's structure and ground state.", "r²SCAN+rVV10 puts Cu's and Ag's filled d levels too high, so such a compound's gap is typically 0.6 to 1.1 eV too narrow, and can close."], "caution": "Some of these results are doubtful; see the notes after them.", "structure": {"cell": {"a": 12.629, "b": 6.01, "c": 6.144, "beta": 117.71}, "sites": [["Ag", "4c", 0.1343, 0, 0.8754], ["Ga", "4c", 0.1276, 0.4748, 0.3867], ["Te", "2a", 0, 0.7146, 0], ["Se", "2b", 0, 0.2561, 0.5], ["Se", "4c", 0.251, 0.2306, 0.286]], "relaxed_in": "r²SCAN+rVV10", "starting_structure": "a calculated one from the Materials Project"}, "values": {"host_band_gap_eV": 1.37, "stable_charges": [0, -1], "transition_levels": [{"charges": "0/-1", "above_valence_band_eV": 0.04, "below_conduction_band_eV": 1.33, "kind": "shallow acceptor"}]}, "ground_state": {"method": "r²SCAN+rVV10", "program": "our DFT code", "energy_above_hull_meV_per_atom": 12, "magnetic_order": "none"}, "notes_on_the_results": {"notes": ["VASP then ran HSE06 on two of the defect's structures and on the perfect cell, with the atoms held. Those are the states that were stable in r²SCAN or might become so, and the hybrid hasn't tested any other charge. The valence-band top is the perfect cell's highest level, moved by r²SCAN's step from its k-point to the true top, and the gap of 1.4 eV is HSE06's by our DFT code. These values leave out spin–orbit coupling, which narrows the ground state's gap by 0.07 eV.", "As the Fermi level rises through the gap, the defect's charge goes from 0 to −1. (0/−1) is shallow: no deeper state of its hole was found, and a hydrogen-like model with a calculated band mass of 0.33 free-electron masses binds it by roughly 0.037 eV. No positive state was found to be stable in the gap.", "Counting from the valence-band top, the study from r²SCAN+rVV10's energies, in the same gap, has (0/−1) shallow, about 0.037 eV from the valence-band top by a hydrogen-like model.", "At a charge of −1, it has 2 Ga at 1.89 Å and 2 Ag at 2.26 Å, where Te had 2 Ga at 2.60 Å and 2 Ag at 2.76 Å, and lies 0.4 Å off the site, and 2 Ag atoms have moved 0.8 Å towards the defect's site.", "In HSE06 some of the charge is in a band at a charge of 0, so that state is left out.", "These further numbers aren't settled. A state at a charge of 0 isn't counted, since some of the charge is in a band. If it is counted, then by HSE06's own states, at 0 and −1, (0/−1) lies 0.02 eV inside the valence band. The energy of so spread a hole depends on the cell. At its one k-point, the perfect crystal's highest filled level lies 0.25 eV below the valence-band top, and the hole gains up to 0.11 eV by exchange with itself."]}, "run_times": {"this_property": ["Our DFT code, r²SCAN single point, 2 runs (8 atoms): 11 s (48 k-points) and 19 s (200 k-points) on 4 vCPUs.", "Our DFT code, r²SCAN single point with band energies, 3 runs (8 atoms): from 8 s (120 k-points, bands at 5 k-points) to 81 s (120 k-points, bands at 194 k-points) on 4 vCPUs, summing to 1.7 min.", "Our DFT code, HSE06 single point with band energies (8 atoms, 75 k-points, bands at 2 k-points): 1.7 min on 16 vCPUs (AMD EPYC).", "Our DFT code, r²SCAN DFPT Γ-point phonons, permittivity and Born charges with their ground state (8 atoms, 120 k-points, 7×7×7 k-mesh for the density and further k-points of its own for the field's response): 2.9 min on 16 vCPUs (AMD EPYC).", "pydefect, finite-size charge corrections, 6 runs: 2 to 3 s each on 4 vCPUs, summing to 13 s.", "Its runs, timed or not, include those on the perfect crystal, and the semilocal search for the defect's structures."]}}